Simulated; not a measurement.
{"material": "amorphous Hf₀.₆Si₀.₄O₁.₄₅N₀.₃₆ on InAlAs₂", "family": "amorphous insulators on silicon, germanium and other cubic channels", "design": {"channel": "InAlAs2", "host": "Hf", "guest": "Si", "share": 0.4, "nitrogen": 0.2}, "what": "one periodic stack of amorphous Hf₀.₆Si₀.₄O₁.₄₅N₀.₃₆ and InAlAs₂(001), with two interfaces", "formula": "Al24Hf32In24As40N22O85Si21", "method": "A stack is periodic, with two abrupt interfaces on InAlAs₂(001), and has no native oxide, interlayer, hydrogen or fixed charge. Both of the channel's faces end in Al and In. The insulator has just enough extra anions to take the electrons of the faces' cut bonds. The channel is an unstrained, ordered cell of eight atoms, and not a random alloy. The insulator was melted and quenched between the faces by the learned potential PET-MAD, with every mass set to 25 u, under restraints that keep the channel whole, its back bonds free of anions, the anions apart and the film unpolarised. Then r²SCAN relaxed it for up to about eight steps at one k-point, with the channel's inner planes held, and lined up the two sides by the potentials at their atoms. The insulator's edges are medians over 6 cells of the glass alone, which PET-MAD quenched and r²SCAN relaxed. They are from PBE0 with 1/ε∞ of exact exchange, in one snapshot of PET-MAD's zero-point and 300 K vibrations. The channel's edges are HSE06's at r²SCAN's lattice, with the valence edge raised as spin–orbit coupling raises r²SCAN's. The code is our DFT code, but for the channel's lattice and spin–orbit shift and the glass's ε∞, which are VASP's.", "check_against_measurements": {"summary": "This method failed its check, against internal photoemission from one group on 12 channels and photoemission from seven groups on silicon. Between channels, a change in the insulator's conduction edge over the channel's valence edge was 0.68 eV off (root mean square), where 0.5 was allowed and predicting no change gives 0.70. A change of insulator was 0.69 eV off for electrons, against 0.64, and 0.87 for holes, against 0.92. Without silica, both were about twice as far off as predicting no change. Against internal photoemission, the conduction edges of insulators other than silica lay 0.5 eV too low on silicon, on average, and 0.5 eV too high on germanium. Barriers for holes were 0.7 eV too high on average, and Al₂O₃'s and HfO₂'s on silicon 0.9 to 2.3 eV too high. Nine of the alloy channels weren't compared, SiGe among them. The channel's gap, which the barrier for electrons subtracts, is unchecked, as are the density, the permittivity and the bonds.", "properties": {}}, "caveats": ["The potential feels no long-range field, and it sets where the ions near the interface end up, and so the interface's dipole. Melting eight pairs again in r²SCAN moved their mean barriers by up to 0.7 eV, and the standard errors leave that out.", "A stack has a gap if r²SCAN gives it over 0.3 eV at its one k-point. The others are averaged in, and the mean is unsound if they are the majority.", "By our own rule, a cell is partly crystallised if its cations' strongest Bragg peak is over half a perfect crystal's. Glassy ones have 0.15 to 0.4 of it, and some lie between.", "The hybrid's gaps of these glasses can miss those of real films by about 2 eV either way. Silica's is 9.9 eV against a measured 8.9 (Afanas'ev and Stesmans, 2000)."], "this_stack": {"electron_barrier_ev": 2.107, "hole_barrier_ev": 2.265, "r2scan_gap_at_one_k_point_ev": 1.416}, "mean_of_all_stacks": {"electron_barrier_ev": 1.953, "hole_barrier_ev": 2.42, "percent_with_a_gap": 100.0}, "partly_crystallised": false, "strongest_bragg_peak_of_the_cations": 0.162, "mean_atom_of_the_channel_faces": {"bonds_to_insulator_anions": 1.875, "bonds_to_insulator_cations": 0.312, "bonds_along_the_face": 0.0, "share_with_under_four_bonds": 0.188}, "largest_force_left_ev_angstrom": 0.112, "quench_ps": 13.8, "structure_from_learned_potential": {"lattice_angstrom": [[11.771, 0.0, 0.0], [0.0, 11.771, 0.0], [0.0, 0.0, 32.918]], "sites_fractional": [["Al", 0.037, 0.048, 0.4595], ["In", 0.2555, 0.2562, 0.4281], ["Al", 0.9694, 0.4692, 0.4255], ["In", 0.232, 0.7666, 0.4551], ["Al", 0.5032, 0.9821, 0.446], ["In", 0.7548, 0.2725, 0.4466], ["Al", 0.4651, 0.4977, 0.4538], ["In", 0.6908, 0.7069, 0.4411], ["As", 0.1139, 0.3798, 0.3883], ["As", 0.3999, 0.1181, 0.3989], ["As", 0.106, 0.8927, 0.4084], ["As", 0.3713, 0.6369, 0.4066], ["As", 0.6019, 0.3851, 0.4055], ["As", 0.8862, 0.1277, 0.4078], ["As", 0.6125, 0.8706, 0.3944], ["As", 0.8781, 0.638, 0.4031], ["Al", 0.9912, 0.2405, 0.3561], ["In", 0.2495, 0.9988, 0.3586], ["Al", 0.0033, 0.76, 0.359], ["In", 0.2601, 0.5143, 0.3551], ["Al", 0.5059, 0.2524, 0.3573], ["In", 0.7568, 0.0053, 0.3586], ["Al", 0.4912, 0.747, 0.3565], ["In", 0.7447, 0.4978, 0.3573], ["As", 0.1142, 0.125, 0.3129], ["As", 0.3858, 0.375, 0.3129], ["As", 0.1142, 0.625, 0.3129], ["As", 0.3858, 0.875, 0.3129], ["As", 0.6142, 0.125, 0.3129], ["As", 0.8858, 0.375, 0.3129], ["As", 0.6142, 0.625, 0.3129], ["As", 0.8858, 0.875, 0.3129], ["Al", 0.0, 0.0, 0.2682], ["In", 0.25, 0.25, 0.2682], ["Al", 0.0, 0.5, 0.2682], ["In", 0.25, 0.75, 0.2682], ["Al", 0.5, 0.0, 0.2682], ["In", 0.75, 0.25, 0.2682], ["Al", 0.5, 0.5, 0.2682], ["In", 0.75, 0.75, 0.2682], ["As", 0.1142, 0.375, 0.2235], ["As", 0.3858, 0.125, 0.2235], ["As", 0.1142, 0.875, 0.2235], ["As", 0.3858, 0.625, 0.2235], ["As", 0.6142, 0.375, 0.2235], ["As", 0.8858, 0.125, 0.2235], ["As", 0.6142, 0.875, 0.2235], ["As", 0.8858, 0.625, 0.2235], ["Al", 0.0, 0.25, 0.1788], ["In", 0.25, 0.0, 0.1788], ["Al", 0.0, 0.75, 0.1788], ["In", 0.25, 0.5, 0.1788], ["Al", 0.5, 0.25, 0.1788], ["In", 0.75, 0.0, 0.1788], ["Al", 0.5, 0.75, 0.1788], ["In", 0.75, 0.5, 0.1788], ["As", 0.1142, 0.125, 0.1341], ["As", 0.3858, 0.375, 0.1341], ["As", 0.1142, 0.625, 0.1341], ["As", 0.3858, 0.875, 0.1341], ["As", 0.6142, 0.125, 0.1341], ["As", 0.8858, 0.375, 0.1341], ["As", 0.6142, 0.625, 0.1341], ["As", 0.8858, 0.875, 0.1341], ["Al", 0.9952, 0.9981, 0.0896], ["In", 0.2454, 0.2557, 0.0885], ["Al", 0.0014, 0.4954, 0.0859], ["In", 0.256, 0.7419, 0.0916], ["Al", 0.4999, 0.004, 0.0905], ["In", 0.7553, 0.2448, 0.0864], ["Al", 0.5069, 0.4967, 0.0869], ["In", 0.7538, 0.7449, 0.0853], ["As", 0.1075, 0.3605, 0.0378], ["As", 0.3965, 0.1441, 0.0461], ["As", 0.1124, 0.8664, 0.0508], ["As", 0.3835, 0.6167, 0.0448], ["As", 0.6333, 0.3736, 0.0362], ["As", 0.8764, 0.1051, 0.0399], ["As", 0.6025, 0.8739, 0.0462], ["As", 0.9015, 0.6239, 0.0363], ["Al", 0.0061, 0.2079, 0.9928], ["In", 0.275, 0.9805, 0.0201], ["Al", 0.0453, 0.7436, 0.9924], ["In", 0.2254, 0.5204, 0.0002], ["Al", 0.5153, 0.2494, 0.9907], ["In", 0.7037, 0.0082, 0.9947], ["Al", 0.4628, 0.7738, 0.0021], ["In", 0.8046, 0.4635, 0.9889], ["Hf", 0.3151, 0.2122, 0.5825], ["O", 0.9203, 0.9967, 0.9092], ["N", 0.6465, 0.0727, 0.6207], ["O", 0.4607, 0.3391, 0.955], ["O", 0.8394, 0.7233, 0.7897], ["Hf", 0.9711, 0.2709, 0.5927], ["O", 0.306, 0.261, 0.5233], ["O", 0.7583, 0.1309, 0.892], ["O", 0.1953, 0.6601, 0.5826], ["O", 0.3493, 0.3783, 0.5988], ["O", 0.7271, 0.211, 0.5036], ["O", 0.3403, 0.7133, 0.5178], ["O", 0.6614, 0.6362, 0.7104], ["O", 0.4705, 0.8575, 0.8053], ["O", 0.5371, 0.6241, 0.8888], ["O", 0.8968, 0.3968, 0.4622], ["O", 0.3011, 0.4863, 0.9404], ["O", 0.6611, 0.5967, 0.8209], ["Si", 0.3689, 0.9289, 0.5843], ["O", 0.968, 0.2964, 0.7391], ["N", 0.4801, 0.4342, 0.5077], ["N", 0.7974, 0.9172, 0.607], ["N", 0.823, 0.4999, 0.7677], ["Hf", 0.197, 0.1386, 0.9031], ["O", 0.4327, 0.2442, 0.7674], ["O", 0.0883, 0.453, 0.9008], ["Hf", 0.2546, 0.5717, 0.7894], ["O", 0.911, 0.2848, 0.9606], ["O", 0.0141, 0.5232, 0.7052], ["Si", 0.5978, 0.5113, 0.5176], ["N", 0.3986, 0.3902, 0.8726], ["Si", 0.3612, 0.7782, 0.8155], ["O", 0.5726, 0.3199, 0.8171], ["N", 0.5683, 0.6207, 0.4817], ["Si", 0.5729, 0.1865, 0.6056], ["N", 0.9775, 0.7703, 0.5824], ["Hf", 0.879, 0.4466, 0.522], ["Hf", 0.6976, 0.4729, 0.6113], ["O", 0.5288, 0.7016, 0.9619], ["N", 0.1321, 0.1712, 0.4591], ["O", 0.2637, 0.2729, 0.9273], ["O", 0.0855, 0.6018, 0.7721], ["O", 0.0026, 0.6999, 0.6585], ["Hf", 0.6869, 0.2674, 0.8631], ["Hf", 0.5047, 0.4983, 0.842], ["Hf", 0.5404, 0.0359, 0.9148], ["N", 0.8753, 0.8436, 0.5176], ["O", 0.3187, 0.0507, 0.5735], ["Hf", 0.1557, 0.3672, 0.8459], ["Hf", 0.5035, 0.7775, 0.5088], ["O", 0.5384, 0.1902, 0.881], ["O", 0.645, 0.4355, 0.8762], ["O", 0.8007, 0.4216, 0.674], ["O", 0.1717, 0.3997, 0.7854], ["Si", 0.7636, 0.0446, 0.793], ["O", 0.4016, 0.6461, 0.826], ["O", 0.8175, 0.5959, 0.6262], ["O", 0.8359, 0.8533, 0.6873], ["O", 0.281, 0.8443, 0.8509], ["O", 0.4281, 0.0682, 0.823], ["Hf", 0.8453, 0.7677, 0.6342], ["Si", 0.3201, 0.6424, 0.6802], ["O", 0.8533, 0.5749, 0.8486], ["O", 0.6039, 0.9744, 0.858], ["Hf", 0.4507, 0.397, 0.6481], ["O", 0.4407, 0.9145, 0.6254], ["Si", 0.7922, 0.6008, 0.8029], ["O", 0.0558, 0.2197, 0.8781], ["O", 0.4728, 0.8964, 0.5533], ["O", 0.656, 0.793, 0.5541], ["Si", 0.4318, 0.3729, 0.7482], ["Hf", 0.6161, 0.219, 0.7676], ["O", 0.8446, 0.3987, 0.5826], ["Hf", 0.7122, 0.6073, 0.8866], ["O", 0.2569, 0.847, 0.5759], ["N", 0.1459, 0.9462, 0.9015], ["O", 0.1469, 0.2274, 0.5846], ["O", 0.2624, 0.5929, 0.7212], ["O", 0.931, 0.6047, 0.5219], ["O", 0.818, 0.5272, 0.928], ["O", 0.397, 0.4626, 0.7836], ["O", 0.6145, 0.318, 0.6174], ["N", 0.067, 0.1059, 0.953], ["N", 0.5716, 0.5214, 0.6519], ["N", 0.8842, 0.126, 0.5908], ["Si", 0.3626, 0.3714, 0.9231], ["O", 0.7529, 0.1882, 0.8069], ["Si", 0.8427, 0.9787, 0.7046], ["Hf", 0.9523, 0.9655, 0.5675], ["Hf", 0.9167, 0.1793, 0.9106], ["O", 0.5563, 0.0779, 0.4808], ["O", 0.0059, 0.8618, 0.9641], ["Hf", 0.9293, 0.864, 0.7878], ["O", 0.4232, 0.8691, 0.4668], ["N", 0.6723, 0.9494, 0.9378], ["O", 0.9933, 0.4073, 0.8285], ["N", 0.8542, 0.0088, 0.7526], ["O", 0.068, 0.9529, 0.614], ["N", 0.3525, 0.8681, 0.9811], ["Hf", 0.9511, 0.5006, 0.6509], ["Si", 0.1403, 0.8473, 0.8612], ["O", 0.7173, 0.2661, 0.7228], ["O", 0.2708, 0.7455, 0.7804], ["N", 0.0282, 0.0458, 0.517], ["N", 0.1289, 0.6391, 0.9665], ["Si", 0.6362, 0.1184, 0.518], ["O", 0.4447, 0.2044, 0.6259], ["Si", 0.7921, 0.0583, 0.623], ["N", 0.8416, 0.0857, 0.672], ["O", 0.336, 0.702, 0.9142], ["Hf", 0.0942, 0.683, 0.7176], ["O", 0.5728, 0.1305, 0.9684], ["O", 0.5563, 0.1721, 0.5558], ["Si", 0.3432, 0.3935, 0.509], ["O", 0.0679, 0.4667, 0.6075], ["O", 0.3256, 0.4042, 0.4591], ["Si", 0.5785, 0.6579, 0.6715], ["O", 0.2503, 0.47, 0.5337], ["O", 0.6558, 0.8475, 0.4826], ["Si", 0.9718, 0.7384, 0.5309], ["Hf", 0.0029, 0.4431, 0.7674], ["Hf", 0.3115, 0.8838, 0.9226], ["O", 0.8448, 0.3189, 0.8821], ["O", 0.9697, 0.3171, 0.6512], ["Hf", 0.1137, 0.7961, 0.6202], ["Hf", 0.6067, 0.8971, 0.6034], ["Hf", 0.766, 0.9321, 0.8859], ["O", 0.7031, 0.0032, 0.5354], ["O", 0.617, 0.5426, 0.5654], ["N", 0.1147, 0.7528, 0.5112], ["O", 0.4478, 0.6945, 0.6831], ["O", 0.9967, 0.3157, 0.5314], ["N", 0.8212, 0.9576, 0.8266], ["O", 0.063, 0.881, 0.8237], ["Si", 0.5311, 0.9807, 0.8148], ["O", 0.2145, 0.5315, 0.847], ["N", 0.6196, 0.0404, 0.7782], ["Hf", 0.8685, 0.2523, 0.6963], ["O", 0.5667, 0.4007, 0.7417], ["O", 0.2203, 0.7358, 0.6687], ["O", 0.3553, 0.0491, 0.9144], ["Hf", 0.4187, 0.2313, 0.8369], ["O", 0.1098, 0.7256, 0.8805], ["Hf", 0.7088, 0.4773, 0.7231], ["Hf", 0.2243, 0.497, 0.5926], ["Hf", 0.1133, 0.1935, 0.5177], ["O", 0.3244, 0.542, 0.6446], ["Si", 0.7373, 0.8702, 0.5227], ["Si", 0.2253, 0.7402, 0.5429], ["Si", 0.4747, 0.7171, 0.9176], ["Hf", 0.1896, 0.5994, 0.9101], ["O", 0.025, 0.819, 0.7374], ["O", 0.475, 0.8528, 0.9042], ["O", 0.7567, 0.7637, 0.8879], ["O", 0.6396, 0.7574, 0.6417], ["O", 0.2507, 0.2151, 0.8471], ["O", 0.7186, 0.4536, 0.5052], ["Hf", 0.9291, 0.4595, 0.8845], ["O", 0.3828, 0.3733, 0.7023], ["Si", 0.0348, 0.9681, 0.9359]]}, "structure_after_r2scan": {"lattice_angstrom": [[11.771, 0.0, 0.0], [0.0, 11.771, 0.0], [0.0, 0.0, 32.918]], "sites_fractional": [["Al", 0.0422, 0.0473, 0.4605], ["In", 0.2602, 0.2571, 0.4296], ["Al", 0.9772, 0.4651, 0.4269], ["In", 0.2261, 0.755, 0.4551], ["Al", 0.5097, 0.9793, 0.4486], ["In", 0.7606, 0.2727, 0.4499], ["Al", 0.4754, 0.4928, 0.4565], ["In", 0.6985, 0.701, 0.441], ["As", 0.1207, 0.3786, 0.3885], ["As", 0.4041, 0.1159, 0.4014], ["As", 0.1067, 0.8896, 0.4091], ["As", 0.3764, 0.6353, 0.4092], ["As", 0.606, 0.3803, 0.4071], ["As", 0.8899, 0.1288, 0.4088], ["As", 0.6167, 0.8685, 0.3964], ["As", 0.8841, 0.6333, 0.404], ["Al", 0.9931, 0.2416, 0.3565], ["In", 0.2511, 0.9993, 0.3596], ["Al", 0.004, 0.7591, 0.3588], ["In", 0.2635, 0.5175, 0.3555], ["Al", 0.5062, 0.251, 0.358], ["In", 0.7583, 0.0056, 0.3594], ["Al", 0.4928, 0.749, 0.3575], ["In", 0.7453, 0.4965, 0.3581], ["As", 0.1142, 0.125, 0.3129], ["As", 0.3858, 0.375, 0.3129], ["As", 0.1142, 0.625, 0.3129], ["As", 0.3858, 0.875, 0.3129], ["As", 0.6142, 0.125, 0.3129], ["As", 0.8858, 0.375, 0.3129], ["As", 0.6142, 0.625, 0.3129], ["As", 0.8858, 0.875, 0.3129], ["Al", 0.0, 0.0, 0.2682], ["In", 0.25, 0.25, 0.2682], ["Al", 0.0, 0.5, 0.2682], ["In", 0.25, 0.75, 0.2682], ["Al", 0.5, 0.0, 0.2682], ["In", 0.75, 0.25, 0.2682], ["Al", 0.5, 0.5, 0.2682], ["In", 0.75, 0.75, 0.2682], ["As", 0.1142, 0.375, 0.2235], ["As", 0.3858, 0.125, 0.2235], ["As", 0.1142, 0.875, 0.2235], ["As", 0.3858, 0.625, 0.2235], ["As", 0.6142, 0.375, 0.2235], ["As", 0.8858, 0.125, 0.2235], ["As", 0.6142, 0.875, 0.2235], ["As", 0.8858, 0.625, 0.2235], ["Al", 0.0, 0.25, 0.1788], ["In", 0.25, 0.0, 0.1788], ["Al", 0.0, 0.75, 0.1788], ["In", 0.25, 0.5, 0.1788], ["Al", 0.5, 0.25, 0.1788], ["In", 0.75, 0.0, 0.1788], ["Al", 0.5, 0.75, 0.1788], ["In", 0.75, 0.5, 0.1788], ["As", 0.1142, 0.125, 0.1341], ["As", 0.3858, 0.375, 0.1341], ["As", 0.1142, 0.625, 0.1341], ["As", 0.3858, 0.875, 0.1341], ["As", 0.6142, 0.125, 0.1341], ["As", 0.8858, 0.375, 0.1341], ["As", 0.6142, 0.625, 0.1341], ["As", 0.8858, 0.875, 0.1341], ["Al", 0.9959, 0.9981, 0.0902], ["In", 0.2466, 0.2549, 0.0896], ["Al", 0.0014, 0.4965, 0.0865], ["In", 0.2578, 0.7407, 0.0919], ["Al", 0.5006, 0.0033, 0.0906], ["In", 0.755, 0.2458, 0.0872], ["Al", 0.5094, 0.495, 0.0873], ["In", 0.7553, 0.7431, 0.086], ["As", 0.1093, 0.3621, 0.0397], ["As", 0.3979, 0.146, 0.047], ["As", 0.1136, 0.8669, 0.0521], ["As", 0.3871, 0.6164, 0.0458], ["As", 0.6362, 0.3765, 0.0375], ["As", 0.8774, 0.106, 0.0416], ["As", 0.606, 0.8735, 0.0477], ["As", 0.9023, 0.6251, 0.0371], ["Al", 0.009, 0.2109, 0.9966], ["In", 0.2727, 0.9856, 0.0212], ["Al", 0.0466, 0.7457, 0.9941], ["In", 0.2277, 0.5217, 0.0023], ["Al", 0.5176, 0.2512, 0.9935], ["In", 0.7061, 0.0114, 0.9969], ["Al", 0.4653, 0.7748, 0.0043], ["In", 0.8167, 0.4547, 0.9904], ["Hf", 0.3313, 0.2065, 0.5845], ["O", 0.925, 0.0024, 0.9124], ["N", 0.6635, 0.0667, 0.6235], ["O", 0.4671, 0.3439, 0.958], ["O", 0.843, 0.7256, 0.7929], ["Hf", 0.9884, 0.2627, 0.5954], ["O", 0.3213, 0.2532, 0.5253], ["O", 0.7616, 0.1371, 0.8973], ["O", 0.2129, 0.6553, 0.5863], ["O", 0.3639, 0.3718, 0.6019], ["O", 0.7445, 0.1991, 0.5058], ["O", 0.366, 0.6979, 0.5246], ["O", 0.6745, 0.6307, 0.7134], ["O", 0.4753, 0.8607, 0.8084], ["O", 0.5447, 0.6299, 0.8909], ["O", 0.9098, 0.3906, 0.4641], ["O", 0.3075, 0.491, 0.9433], ["O", 0.6664, 0.5965, 0.8231], ["Si", 0.3892, 0.922, 0.5863], ["O", 0.9818, 0.2987, 0.7416], ["N", 0.493, 0.4269, 0.5105], ["N", 0.816, 0.9102, 0.6105], ["N", 0.8329, 0.4998, 0.7707], ["Hf", 0.2036, 0.1434, 0.9068], ["O", 0.4415, 0.2458, 0.7717], ["O", 0.0945, 0.4568, 0.9042], ["Hf", 0.264, 0.5736, 0.7923], ["O", 0.913, 0.2909, 0.9653], ["O", 0.0269, 0.5288, 0.7066], ["Si", 0.6124, 0.5024, 0.519], ["N", 0.4025, 0.3927, 0.8753], ["Si", 0.3651, 0.7823, 0.818], ["O", 0.5807, 0.3227, 0.821], ["N", 0.5826, 0.6103, 0.4827], ["Si", 0.5903, 0.1803, 0.608], ["N", 0.9955, 0.7593, 0.5854], ["Hf", 0.8942, 0.4378, 0.524], ["Hf", 0.7138, 0.4671, 0.613], ["O", 0.5331, 0.7036, 0.9646], ["N", 0.1411, 0.1674, 0.4613], ["O", 0.2694, 0.2777, 0.9313], ["O", 0.0948, 0.6033, 0.7747], ["O", 0.0167, 0.7213, 0.6641], ["Hf", 0.6925, 0.2718, 0.8671], ["Hf", 0.5121, 0.5021, 0.8449], ["Hf", 0.5439, 0.0392, 0.9172], ["N", 0.8943, 0.8344, 0.5209], ["O", 0.3401, 0.045, 0.5768], ["Hf", 0.165, 0.3709, 0.8497], ["Hf", 0.5196, 0.7704, 0.5106], ["O", 0.5436, 0.1943, 0.8843], ["O", 0.6492, 0.4388, 0.8806], ["O", 0.8159, 0.4109, 0.6777], ["O", 0.1827, 0.4017, 0.789], ["Si", 0.7695, 0.0461, 0.797], ["O", 0.4063, 0.6503, 0.8286], ["O", 0.8359, 0.588, 0.6313], ["O", 0.8363, 0.849, 0.6919], ["O", 0.2856, 0.8477, 0.8538], ["O", 0.4326, 0.0685, 0.8288], ["Hf", 0.8599, 0.7619, 0.6391], ["Si", 0.3341, 0.6363, 0.6836], ["O", 0.8581, 0.5771, 0.851], ["O", 0.6105, 0.9756, 0.8615], ["Hf", 0.466, 0.3889, 0.6507], ["O", 0.4604, 0.9051, 0.6275], ["Si", 0.7976, 0.6017, 0.8052], ["O", 0.0619, 0.2261, 0.8828], ["O", 0.4933, 0.8907, 0.5554], ["O", 0.6749, 0.7839, 0.5567], ["Si", 0.443, 0.3737, 0.7516], ["Hf", 0.6259, 0.2218, 0.7716], ["O", 0.862, 0.3935, 0.5856], ["Hf", 0.7203, 0.6095, 0.8899], ["O", 0.2776, 0.841, 0.5775], ["N", 0.1504, 0.9507, 0.9051], ["O", 0.1628, 0.2185, 0.5871], ["O", 0.2766, 0.5906, 0.7252], ["O", 0.9493, 0.5953, 0.5242], ["O", 0.827, 0.5293, 0.9304], ["O", 0.4077, 0.4648, 0.7866], ["O", 0.633, 0.312, 0.6195], ["N", 0.0705, 0.1097, 0.9574], ["N", 0.5883, 0.5133, 0.6546], ["N", 0.9022, 0.1184, 0.5939], ["Si", 0.3686, 0.3757, 0.926], ["O", 0.7603, 0.1894, 0.811], ["Si", 0.8491, 0.9747, 0.7083], ["Hf", 0.969, 0.9581, 0.5692], ["Hf", 0.9209, 0.1843, 0.9143], ["O", 0.5688, 0.07, 0.4839], ["O", 0.0075, 0.8655, 0.9666], ["Hf", 0.9339, 0.8657, 0.7917], ["O", 0.4381, 0.8633, 0.4707], ["N", 0.6745, 0.9503, 0.9405], ["O", 0.0028, 0.4111, 0.8309], ["N", 0.8572, 0.0093, 0.7562], ["O", 0.0899, 0.949, 0.613], ["N", 0.3538, 0.8686, 0.9844], ["Hf", 0.9651, 0.4859, 0.6542], ["Si", 0.1453, 0.8521, 0.8647], ["O", 0.7325, 0.2651, 0.7278], ["O", 0.2747, 0.7492, 0.7829], ["N", 0.039, 0.0407, 0.5182], ["N", 0.1325, 0.642, 0.9691], ["Si", 0.6519, 0.1082, 0.5203], ["O", 0.4621, 0.2005, 0.6285], ["Si", 0.8088, 0.0514, 0.6259], ["N", 0.8549, 0.0802, 0.6752], ["O", 0.3424, 0.7046, 0.9172], ["Hf", 0.1071, 0.6902, 0.7211], ["O", 0.5753, 0.1317, 0.9719], ["O", 0.5736, 0.1644, 0.5583], ["Si", 0.3566, 0.3866, 0.5115], ["O", 0.0869, 0.4586, 0.6123], ["O", 0.3359, 0.4012, 0.4619], ["Si", 0.5929, 0.6505, 0.674], ["O", 0.264, 0.4617, 0.5371], ["O", 0.6767, 0.8358, 0.4845], ["Si", 0.9895, 0.7287, 0.5342], ["Hf", 0.0146, 0.4454, 0.77], ["Hf", 0.3155, 0.8856, 0.926], ["O", 0.8518, 0.3226, 0.8851], ["O", 0.9831, 0.3065, 0.6541], ["Hf", 0.1295, 0.7918, 0.6224], ["Hf", 0.6253, 0.8893, 0.6051], ["Hf", 0.7723, 0.9329, 0.8897], ["O", 0.7183, 0.9925, 0.538], ["O", 0.635, 0.5357, 0.5667], ["N", 0.1353, 0.7426, 0.5144], ["O", 0.4625, 0.6869, 0.6862], ["O", 0.0114, 0.309, 0.534], ["N", 0.8286, 0.9605, 0.8306], ["O", 0.0668, 0.8852, 0.8277], ["Si", 0.5365, 0.9832, 0.8187], ["O", 0.221, 0.5358, 0.8501], ["N", 0.6247, 0.0444, 0.7829], ["Hf", 0.8815, 0.2462, 0.7002], ["O", 0.5788, 0.3987, 0.7458], ["O", 0.2362, 0.7308, 0.6715], ["O", 0.3598, 0.0518, 0.9197], ["Hf", 0.4253, 0.233, 0.8397], ["O", 0.1153, 0.731, 0.8846], ["Hf", 0.7214, 0.4718, 0.7252], ["Hf", 0.2406, 0.492, 0.5958], ["Hf", 0.1272, 0.1855, 0.5199], ["O", 0.3392, 0.5345, 0.6484], ["Si", 0.7553, 0.8595, 0.5247], ["Si", 0.248, 0.731, 0.546], ["Si", 0.4809, 0.7206, 0.9201], ["Hf", 0.1956, 0.6032, 0.9129], ["O", 0.0337, 0.8224, 0.742], ["O", 0.4795, 0.8569, 0.9076], ["O", 0.7662, 0.7652, 0.8924], ["O", 0.6545, 0.7482, 0.644], ["O", 0.2576, 0.2163, 0.8516], ["O", 0.7323, 0.4405, 0.5073], ["Hf", 0.9371, 0.4626, 0.8861], ["O", 0.3978, 0.3696, 0.7051], ["Si", 0.0389, 0.973, 0.9391]]}, "definitions": "The barrier for holes is the channel's valence edge less the insulator's, and that for electrons is the insulator's conduction edge less the channel's. By our own rule, the glass's valence edge passes over one filled level for every 20 anions, which in oxides usually puts it 0.2 to 0.7 eV under the highest, and with nitrogen can put it further. Its conduction edge passes over up to as many empty levels that are spread over fewer than ten atoms.", "run_times": ["r²SCAN and HSE06 on the channel's crystal in our DFT code (8 atoms): 322 s on 16 vCPUs (Intel Xeon).", "melt, quench and vibrations of the glass with PET-MAD, 6 runs (107 atoms): 1,753 to 2,466 s each on 4 vCPUs (AMD EPYC).", "r²SCAN relaxation of the glass in our DFT code, 6 runs (107 atoms): 233 to 1,098 s each on 16 vCPUs (Intel Xeon).", "levels of the glass in our DFT code, once with HSE06 and twice with dielectric-dependent PBE0, 6 runs (107 atoms): 593 to 858 s each on 16 vCPUs (Intel Xeon).", "melt and quench of the insulator on the channel with PET-MAD, 10 runs (248 atoms): 673 to 1,299 s each on 16 vCPUs (AMD EPYC, Intel Xeon).", "r²SCAN relaxation of the stack in our DFT code, 10 runs (248 atoms): 356 to 1,072 s each on 16 vCPUs (AMD EPYC, Intel Xeon)."]}